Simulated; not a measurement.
{"formula": "MnF5", "space_group": "Pnma", "property": "dielectric response", "method": {"name": "r²SCAN+U+rVV10 (U = 1.7 eV on Mn) finite displacements for the vibrations and the Born charges, by forces and Berry phases, and HSE06 perturbation theory for the electronic permittivity, at 0 K, in its magnetic order", "program": "dft", "known_error": "In our tests of this method on magnetic insulators in which HSE06 gave a value, most of them with a U, the electronic permittivity was typically 5% from the measured one (12 crystals, whose mean errors reached 10%), and the static one typically 7% (15, many measured at room temperature, whose mean errors reached 21%), but no tested crystal was made of layers or chains."}, "notes": ["Perturbation theory here doesn't take r²SCAN with spin, so the electronic permittivity is HSE06's, on the same structure.", "The indices and the reflectance, at normal incidence, hold well below the gap and above the vibrations, and the polarisability is by Clausius and Mossotti's relation. A single permittivity is a mean over directions, and the single index and the reflectance follow from the mean electronic permittivity. The principal indices are listed lowest first, and the birefringence is their spread.", "Tensors have x along a and y in the plane of a and b, and a Born tensor is that of the atom at its site's listed position, with a row for each direction of the field. An element's sites are numbered in the structure's order.", "The listed frequencies are harmonic, at Γ and transverse, with each degenerate set given once, and a negative one is imaginary. Stability away from Γ wasn't calculated.", "The remaining notes are on the crystal's structure and ground state.", "In our tests on five chlorides and bromides, the gap in r²SCAN with a U was up to 1.5 eV too narrow. We have tested no fluoride, whose gap may be several eV too narrow.", "r²SCAN+U+rVV10 can choose the wrong magnetic order, or give one to a crystal that really has none."], "caution": "Some of these results are doubtful; see the notes after them.", "structure": {"cell": {"a": 5.25, "b": 7.877, "c": 7.502}, "sites": [["Mn", "4c", 0.264, 0.25, 0.0783], ["F", "4c", 0.0888, 0.25, 0.3047], ["F", "4c", 0.4257, 0.25, 0.8833], ["F", "4c", 0.4804, 0.25, 0.5305], ["F", "8d", 0.2273, 0.536, 0.6191]], "relaxed_in": "r²SCAN+U+rVV10 (U = 1.7 eV on Mn)", "starting_structure": "a guess, made by putting other elements into another crystal's structure, and relaxing or resizing it with learned potentials"}, "values": {"static_permittivity": null, "electronic_permittivity": 2.79, "ionic_permittivity": null, "refractive_index": 1.67, "principal_refractive_indices": [1.6, 1.688, 1.721], "birefringence": 0.121, "reflectance_below_the_gap": 0.063, "electronic_polarisability_Å3_per_formula_unit": 6.92, "static_permittivity_tensor": null, "electronic_permittivity_tensor": [[2.85, 0, 0], [0, 2.96, 0], [0, 0, 2.56]], "born_charges_e": [{"site": "Mn", "mean": 4.2, "tensor": [[5.97, 0, -0.73], [0, 2.83, 0], [0.3, 0, 3.8]]}, {"site": "F1", "mean": -1.15, "tensor": [[-1.66, 0, 1.1], [0, -0.2, 0], [1.27, 0, -1.58]]}, {"site": "F2", "mean": -0.78, "tensor": [[-0.91, 0, 0.98], [0, -0.38, 0], [0.4, 0, -1.05]]}, {"site": "F3", "mean": -0.88, "tensor": [[-1.73, 0, 0.67], [0, -0.37, 0], [0.45, 0, -0.53]]}, {"site": "F4", "mean": -0.7, "tensor": [[-0.84, -0.2, -0.12], [-0.09, -0.94, 0], [-0.04, 0.06, -0.32]]}], "infrared_active_frequencies_cm-1": [27, 98, 101, 114, 128, 148, 189, 211, 258, 265, 277, 291, 310, 330, 348, 364, 365, 457, 485, 610, 630, 678, 702, 724, 735, 773], "permittivity_that_each_adds": null, "other_optical_frequencies_cm-1": [-53, -44, -6, 30, 42, 45, 62, 82, 109, 111, 131, 158, 160, 203, 209, 215, 223, 226, 228, 258, 277, 292, 294, 296, 298, 313, 334, 350, 360, 360, 362, 364, 459, 505, 616, 643, 695, 718, 722, 730, 735, 751, 763], "highest_polar_longitudinal_frequency_cm-1": 803}, "ground_state": {"method": "r²SCAN+U+rVV10", "program": "dft", "energy_above_hull_meV_per_atom": 74, "magnetic_order": "ferromagnetic"}, "notes_on_the_results": {"notes": ["The static permittivity is too unsure to count as a result. A vibration at Γ is imaginary, at 53i cm⁻¹, so in r²SCAN+U+rVV10 the crystal would distort, unless zero-point motion or heat holds it. The ions' response holds only at a minimum. Moving the atoms along the vibration at 53i cm⁻¹ would lower the space group to P2_1/c. As calculated, the static permittivity would be 19.6 along a, 3.50 along b and 4.37 along c, with a mean of 9.15.", "The lowest optical vibration's kinetic energy is 99% F, and the highest one's 70% F and 30% Mn.", "By site, the lowest vibration's kinetic energy is 56% F4, 25% F1 and 14% F3.", "Where the gap without exact exchange is narrow or closed, as it is here, HSE06's electronic permittivity can be far off.", "The structure's symmetry forbids piezoelectricity.", "For comparison, the crystal was relaxed again and calculated wholly in PBEsol, with a U of 3.9 eV on Mn, without dispersion forces. Its volume there is 24.0% larger. Its gap on the k-mesh is then 0.46 eV. That gives a mean electronic permittivity of 2.95 and no firm static one, with the lowest vibration at 37i cm⁻¹. That relaxation, and any run in PBEsol with phonons or Berry phases, count in this record's times, but not in its values.", "The remaining notes are on the crystal's structure and ground state.", "Another structure of this formula, one built by analogy with a form of CrF₅, in space group Pbcm, lies 16 meV per atom below the crystal."]}, "run_times": {"this_property": ["r²SCAN+U+rVV10 finite-difference Γ-point phonons with their ground state (24 atoms, 128 k-points, spin-polarised): 20 min on 16 vCPUs (Intel Xeon).", "r²SCAN+U+rVV10 single point with Berry-phase polarisation, 23 runs (24 atoms, 175 k-points, spin-polarised): 20 s to 1.7 min each on 16 vCPUs (Intel Xeon), summing to 24 min.", "HSE06 single point (24 atoms, 24 k-points, spin-polarised): 3.8 min on 16 vCPUs (Intel Xeon).", "HSE06 DFPT permittivity and Born charges with their ground state (24 atoms, 24 k-points, further k-points of its own for the field's response, spin-polarised): 6.6 min on 32 vCPUs (Intel Xeon).", "PBEsol+U single point, 11 runs (24 atoms, spin-polarised): from 17 s to 35 s (both of those: 45 k-points) on 4 vCPUs (Intel Xeon), summing to 4.2 min.", "PBEsol+U single point (24 atoms, 128 k-points, spin-polarised): 11 s on 16 vCPUs (AMD EPYC).", "PBEsol+U search for the lowest filling of the orbitals, 2 runs (24 atoms, 12 k-points, spin-polarised, light settings): 22 s to 2.0 min each on 4 vCPUs (Intel Xeon).", "PBEsol+U relaxation, 3 runs (24 atoms, spin-polarised): from 7 s (54 k-points, 2 steps) to 34 s (72 k-points, 16 steps) on 16 vCPUs (AMD EPYC), summing to 51 s.", "PBEsol+U single point with band energies, 2 runs (24 atoms, 90 k-points, spin-polarised): 11 s (bands at 4 k-points) and 17 s (bands at 88 k-points) on 16 vCPUs (AMD EPYC).", "PBEsol+U DFPT Γ-point phonons, permittivity and Born charges with their ground state (24 atoms, 90 k-points, further k-points of its own for the field's response, spin-polarised): 5.4 min on 16 vCPUs (AMD EPYC).", "Together these used 19 vCPU-hours."]}}